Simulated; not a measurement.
{"series": "Rh(hfac)(CO)* → Rh(hfac)* + CO* (hfac is hexafluoroacetylacetonate, C5HO2F6), on the clean faces of conductors", "what_changes": "the face", "about": "These values are gathered from the members' own records, and the series may have further members that aren't given here. A pair of members is compared in the methods that have both. The methods disagree on it if two put it in opposite orders, each by more than any stated margin, and it's otherwise too close to tell if one is within that margin. Signs are counted likewise. A percentage is null where the mean size is within the margin. Agreement between methods doesn't show that they're right.", "quantities": [{"quantity": "the reaction's energy, in eV", "methods_and_checks": ["Plane-wave PAW DFT. rev-vdW-DF2 made the structures and vibrations, from starts that learned potentials proposed, and r²SCAN+rVV10, optB88-vdW and RPBE are single points on those structures. optB88-vdW is close kin to rev-vdW-DF2, so their agreement shows little, and RPBE has no dispersion, so it binds large fragments too weakly. A star marks what is adsorbed. Each fragment is alone in its cell on a clean face, where a film that grows is crowded and rough. Energies are electronic, with no zero-point energy unless they say so. Against 9 binding energies of H, O and small molecules on Ru, Rh and Ir, derived from measurements, the mean absolute error was 0.33 eV (29% of the mean size) in rev-vdW-DF2, 0.49 (43%) in r²SCAN+rVV10, 0.33 (29%) in optB88-vdW and 0.29 (25%) in RPBE. In rev-vdW-DF2, all of them were too strong. RPBE's error is mostly that of NH₃ and two alkanes, which it binds too weakly or not at all. In rev-vdW-DF2, 7 differences between them of over 0.2 eV (0.61 on average) were 25% off, and 100% had the right sign. So rev-vdW-DF2 missed our pass mark (0.2 eV and 25%, with differences under 50% off and 85% right in sign). Trends between faces are barely tested. No measured case had a halogen, a precursor or a large ligand, or was on Mo or a compound. In all 26 whole reactions that were checked against tabulated enthalpies (of metal halides, carbonyls and RuO₄), all four methods put the way from the gaseous precursor to the film too far uphill, by a mean 1.6 to 1.9 eV a molecule (47% to 57% of the mean size). Their spread doesn't show this error, and how it's shared among the steps is unknown."], "members": [{"member": "Rh(100)", "rev-vdW-DF2": 0.27, "r²SCAN+rVV10": 0.27, "optB88-vdW": 0.27, "RPBE": 0.26}, {"member": "Rh(111)", "rev-vdW-DF2": 0.26, "r²SCAN+rVV10": 0.28, "optB88-vdW": 0.31, "RPBE": 0.29}, {"member": "Rh(211)", "rev-vdW-DF2": -0.17, "r²SCAN+rVV10": -0.2, "optB88-vdW": -0.12, "RPBE": -0.15}], "agreement": {"margin": 0.05, "all methods but RPBE": {"on_each_member's_sign": {"agree": 3, "disagree": 0}, "on_each_pair's_order": {"agree": 2, "disagree": 0, "too_close_to_tell": 1}}, "all methods": {"on_each_member's_sign": {"agree": 3, "disagree": 0}, "on_each_pair's_order": {"agree": 2, "disagree": 0, "too_close_to_tell": 1}}, "r²SCAN+rVV10 against rev-vdW-DF2": {"on_each_member's_sign": {"agree": 3, "disagree": 0}, "on_each_pair's_order": {"agree": 2, "disagree": 0, "too_close_to_tell": 1}, "mean_difference": -0.00333, "mean_absolute_difference_as_percent_of_the_mean_size": 7.1, "mean_absolute_difference_in_changes_between_members_as_percent_of_their_mean_size": 11.4}, "optB88-vdW against rev-vdW-DF2": {"on_each_member's_sign": {"agree": 3, "disagree": 0}, "on_each_pair's_order": {"agree": 2, "disagree": 0, "too_close_to_tell": 1}, "mean_difference": 0.0333, "mean_absolute_difference_as_percent_of_the_mean_size": 14.3, "mean_absolute_difference_in_changes_between_members_as_percent_of_their_mean_size": 11.4}, "RPBE against rev-vdW-DF2": {"on_each_member's_sign": {"agree": 3, "disagree": 0}, "on_each_pair's_order": {"agree": 2, "disagree": 0, "too_close_to_tell": 1}, "mean_difference": 0.0133, "mean_absolute_difference_as_percent_of_the_mean_size": 8.6, "mean_absolute_difference_in_changes_between_members_as_percent_of_their_mean_size": 9.1}}}, {"quantity": "the barrier, as the rise from the reactants to the highest of them, the top and the products, in eV", "methods_and_checks": ["Plane-wave PAW DFT. rev-vdW-DF2 made the structures and vibrations, from starts that learned potentials proposed, and r²SCAN+rVV10, optB88-vdW and RPBE are single points on those structures. optB88-vdW is close kin to rev-vdW-DF2, so their agreement shows little, and RPBE has no dispersion, so it binds large fragments too weakly. A star marks what is adsorbed. Each fragment is alone in its cell on a clean face, where a film that grows is crowded and rough. Energies are electronic, with no zero-point energy unless they say so. Against 15 barriers of small molecules on Ru, Rh, Ir and NiAl, derived from measurements (three are those of functionals that match molecular beams, one of them RPBE), the mean absolute error was 0.41 eV (46% of the mean size) in rev-vdW-DF2, 0.50 (55%) in r²SCAN+rVV10, 0.35 (39%) in optB88-vdW and 0.16 (18%) in RPBE. On average rev-vdW-DF2 put the 7 from the gas 0.56 eV (77%) too low, the 5 splittings on the surface 0.29 eV (31%) too low and the 3 recombinations 0.28 eV (22%) too high. In rev-vdW-DF2, 29 differences between them of over 0.2 eV (0.87 on average) were 58% off, and 86% had the right sign. So rev-vdW-DF2 missed our pass mark (0.2 eV and 25%, with differences under 50% off and 85% right in sign). RPBE met it. Trends between faces are barely tested. No measured case had a halogen, a precursor or a large ligand, or was on Mo or a silicide. In all 26 whole reactions that were checked against tabulated enthalpies (of metal halides, carbonyls and RuO₄), all four methods put the way from the gaseous precursor to the film too far uphill, by a mean 1.6 to 1.9 eV a molecule (47% to 57% of the mean size). Their spread doesn't show this error, and how it's shared among the steps is unknown."], "members": [{"member": "Rh(100)", "rev-vdW-DF2": 0.46, "r²SCAN+rVV10": 0.43, "optB88-vdW": 0.45, "RPBE": 0.47}, {"member": "Rh(111)", "rev-vdW-DF2": 0.46, "r²SCAN+rVV10": 0.48, "optB88-vdW": 0.51, "RPBE": 0.56}, {"member": "Rh(211)", "rev-vdW-DF2": 0.13, "r²SCAN+rVV10": 0.14, "optB88-vdW": 0.12, "RPBE": 0.09}], "agreement": {"margin": 0.05, "all methods but RPBE": {"on_each_member's_sign": {"agree": 3, "disagree": 0}, "on_each_pair's_order": {"agree": 2, "disagree": 0, "too_close_to_tell": 1}}, "all methods": {"on_each_member's_sign": {"agree": 3, "disagree": 0}, "on_each_pair's_order": {"agree": 2, "disagree": 0, "too_close_to_tell": 1}}, "r²SCAN+rVV10 against rev-vdW-DF2": {"on_each_member's_sign": {"agree": 3, "disagree": 0}, "on_each_pair's_order": {"agree": 2, "disagree": 0, "too_close_to_tell": 1}, "mean_difference": 0.0, "mean_absolute_difference_as_percent_of_the_mean_size": 5.7, "mean_absolute_difference_in_changes_between_members_as_percent_of_their_mean_size": 15.2}, "optB88-vdW against rev-vdW-DF2": {"on_each_member's_sign": {"agree": 3, "disagree": 0}, "on_each_pair's_order": {"agree": 2, "disagree": 0, "too_close_to_tell": 1}, "mean_difference": 0.01, "mean_absolute_difference_as_percent_of_the_mean_size": 6.7, "mean_absolute_difference_in_changes_between_members_as_percent_of_their_mean_size": 18.2}, "RPBE against rev-vdW-DF2": {"on_each_member's_sign": {"agree": 3, "disagree": 0}, "on_each_pair's_order": {"agree": 2, "disagree": 0, "too_close_to_tell": 1}, "mean_difference": 0.0233, "mean_absolute_difference_as_percent_of_the_mean_size": 14.3, "mean_absolute_difference_in_changes_between_members_as_percent_of_their_mean_size": 42.4}}}]}